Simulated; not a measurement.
{"property": "migration barrier of a dopant or an impurity", "host": "Si", "host_structure": "diamond-cubic", "guest": "Sn", "defect": "interstitial Sn", "charge": 0, "unpaired_electrons": 0, "choice_of_charge": "A rough first look in r²SCAN tried the charges +4, +2 and 0, and set aside +4, for which it had no lowest form that held its carriers. This one was taken as the lowest of the rest over part of the gap. It needn't be the stable one at a given Fermi level.", "definition": "The highest point of the lowest path that was found on which the guest can travel without end in at least one direction, counted from the defect's lowest form (a form is a relaxed local minimum), at a fixed charge and spin. As for diffusion in equilibrium, the path needn't pass through that form, though a guest that starts there has to get out of it first. The guest may take a host atom's site while that atom stays beside it (within 3.3 Å for the lowest form, unless the path has a lower one, and about 4.7 Å on the way, or 0.3 Å more in the larger cell). It leaves out the energy to form the defect, and any trapping at others.", "method": "Plane-wave PAW DFT in our DFT code, on the host's r²SCAN lattice, with the supercell fixed and all atoms free. Forms were relaxed from many starts and joined by climbing-image elastic bands, in r²SCAN at 420 eV, in 64 sites with 2×2×2 k-points. The search then went on from its low forms and hops in 216 sites with one mean-value k-point. In all it took 101 relaxations and 64 bands in r²SCAN. r²SCAN's barrier is from single points on the deciding structures, at 520 eV with 2×2×2 k-points. HSE06's adds to each of those the change from r²SCAN to HSE06 in the 64-site cell, where both relaxed the forms and the bands. HSE06 had no search of its own. The barrier has no spin polarisation. Single points at 420 eV, with the searches' k-points, then tested the lowest form and the highest saddle against r²SCAN's triplet and, if that lay under 2.5 eV above, against a start with opposite spins. Warnings about magnetism can come from those. There is no zero-point, thermal, spin–orbit or added dispersion term.", "known_errors": "Against measured barriers of interstitials, r²SCAN missed 13 in covalent semiconductors, mostly silicon, by 0.11 eV on average (at worst 0.75 too low); 5 of H, Li and He in TiO₂, SnO₂ and In₂O₃ by 0.42 eV on average (at worst 1.15 too low); and 10 loosely measured ones, most in nitrides, by 0.43 eV on average (at worst 1.15 too low). HSE06 did about as well. None was of a halogen or in HfO₂, ZrO₂ or Al₂O₃, and a measured barrier can include trapping or be along a harder direction. The search can miss a lower form or path. A second one, with other random starts and twice the effort, moved 3 of 97 barriers by over 0.1 eV. VASP, on the same structures, came within 0.02 eV of 18 r²SCAN barriers of closed-shell defects in hosts with a gap, on average, and 0.11 at worst.", "doubts": ["Some of these results are doubtful; see the notes after them."], "migration_barrier_eV": {"r2SCAN": 0.73, "HSE06": 0.68}, "r2SCAN_barrier_is_for_travel": "in all three dimensions", "directions": {"about": "These are r²SCAN's as relaxed, and those by extent count from form A. Directions and planes are in the conventional cell, and stand for their equivalents, which together may span more dimensions than one path does. All but the lowest had a lighter search, and so are upper bounds.", "r2SCAN_barriers_by_extent_of_travel_eV": {"in all three dimensions": 0.62}, "if_it_never_rests_on_a_host_site": {"r2SCAN_barrier_eV": 0.87, "from_a_form_whose_r2SCAN_energy_is_eV": 0.14, "which_is": "Sn between the sites, with a displaced Si atom 2.6 Å from it. Nearest to the guest are 7 Si at 2.49 to 2.97 Å."}}, "path": {"about": "Structures and energies here are r²SCAN's as relaxed, before the final single points, and energies count from form A. A letter stands for all of a form's copies by symmetry, and a hop may be taken either way. Up to five of the lowest forms are listed, with those on the path. Other atoms than those named may lie well off their sites.", "forms": {"A": {"r2SCAN_energy_eV": 0.0, "is": "Sn on a site of Si, with a displaced Si atom 2.6 Å from it. Nearest to the guest are 5 Si at 2.52 to 2.71 Å."}, "B": {"r2SCAN_energy_eV": 0.05, "is": "Sn on a site of Si, with a displaced Si atom 2.5 Å from it. Nearest to the guest are 4 Si at 2.51 to 2.56 Å."}, "C": {"r2SCAN_energy_eV": 0.07, "is": "Sn on a site of Si, with a displaced Si atom 2.7 Å from it. Nearest to the guest are 5 Si at 2.52 to 2.70 Å."}, "D": {"r2SCAN_energy_eV": 0.14, "is": "Sn between the sites, with a displaced Si atom 2.6 Å from it. Nearest to the guest are 7 Si at 2.49 to 2.97 Å."}, "E": {"r2SCAN_energy_eV": 1.15, "is": "Sn between the sites. Nearest to the guest are 10 Si at 2.58 to 2.90 Å."}}, "hops": [{"hop": 1, "between": ["D", "A"], "largest_moves": "Si by 1.4 Å and Sn by 1.3 Å", "r2SCAN_energies_along_it_eV": [0.14, 0.23, 0.37, 0.13, 0.02, 0.01]}, {"hop": 2, "between": ["D", "D"], "largest_moves": "Sn by 1.6 Å, Si by 1.1 Å and Si by 1.1 Å", "r2SCAN_energies_along_it_eV": [0.14, 0.26, 0.49, 0.62, 0.37, 0.14], "is_the_highest": true}, {"hop": 3, "between": ["A", "A"], "largest_moves": "Si by 1.5 Å", "r2SCAN_energies_along_it_eV": [0.0, 0.06, 0.26, 0.17, 0.07, 0.01, 0.01]}], "a_sequence_of_hops_that_repeats": [1, 2, 1, 3], "at_the_highest_saddle": "Nearest to the guest are 3 Si at 2.44 to 2.62 Å and 1 Si at 2.89 Å."}, "r2SCAN_as_relaxed_by_sites_in_the_supercell_eV": {"64": 0.73, "216": 0.62, "64, for the larger cell's form and saddle": 0.81}, "structures": {"about": "The cells are the host's r²SCAN ones. The atoms are those within 4.5 Å of the guest, in Å from it, as r²SCAN relaxed them. The saddle needn't lie beside the lowest form.", "space_group": "Fd-3m (227)", "conventional_cell_ang": [[5.444, 0.0, 0.0], [0.0, 5.444, 0.0], [0.0, 0.0, 5.444]], "supercell_ang": [[0.0, -16.332, 0.0], [-16.332, 0.0, 0.0], [0.0, 0.0, -16.332]], "lowest_form": ["Sn 0.00 0.00 0.00", "Si -1.29 1.52 -1.53", "Si -1.30 -1.53 1.53", "Si 2.46 0.54 -0.55", "Si 1.68 1.47 1.52", "Si 1.68 -1.53 -1.47", "Si -2.55 0.02 2.76", "Si -2.55 -2.76 -0.02", "Si -2.55 2.79 -0.03", "Si -2.55 0.02 -2.80", "Si 0.26 -2.76 2.76", "Si 0.25 2.77 -2.77", "Si 0.19 2.81 2.76", "Si 0.19 -2.76 -2.81", "Si 2.99 0.01 2.77", "Si 2.99 -2.78 -0.01", "Si 2.98 2.82 -0.06", "Si 2.98 0.06 -2.83", "Si -3.86 1.38 1.34", "Si -3.86 -1.34 -1.38", "Si -1.14 1.37 4.07", "Si -1.14 -4.08 -1.38", "Si -1.14 4.12 1.32", "Si -1.14 -1.32 -4.13"], "highest_saddle": ["Sn 0.00 0.00 0.00", "Si 0.42 1.47 1.90", "Si -2.10 -1.23 -0.72", "Si 0.05 -2.05 -1.63", "Si 1.56 2.44 0.03", "Si 1.43 -0.50 -2.79", "Si 2.73 0.91 -1.38", "Si 1.50 -0.42 2.81", "Si -2.73 0.91 -1.46", "Si 1.40 -3.20 -0.06", "Si 2.72 -1.77 1.29", "Si -2.78 -1.91 1.38", "Si -1.26 2.25 -2.73", "Si 0.07 3.65 -1.36", "Si -1.41 2.43 2.87", "Si 4.12 -0.43 -0.04", "Si 0.06 0.88 -4.13", "Si -1.30 -3.17 2.69", "Si 0.04 -1.78 4.06"]}, "notes_on_the_results": {"doubts": ["In r²SCAN a form with the displaced host atom further from the guest, or the host further rearranged, lies up to 0.1 eV below the lowest compact form. It isn't the zero here, so the barrier may be too low by that much, or the defect may break up before it travels."]}, "warnings_in_any_run_including_those_set_aside": {"cutoff_below_recommended": "The cutoff of 420 eV is below the recommended 500 eV.", "neb_end_point": "The last end point has a residual force of 0.148 eV/Å, so the barrier from this end point is underestimated.", "lost_moment": "An atom or the cell lost its initial magnetic moment."}, "run_times": ["a first look at one charge, with several r²SCAN relaxations side by side, in our DFT code (65 atoms): 193 s on 16 vCPUs (AMD EPYC).", "a stretch of the search, which is many r²SCAN relaxations and elastic bands, in our DFT code, 3 runs (65 to 217 atoms): 4,217 to 6,143 s each on 16 vCPUs (AMD EPYC).", "r²SCAN single point, in our DFT code, 2 runs (65 atoms): 26 s each on 16 vCPUs (AMD EPYC).", "r²SCAN single point, at the higher cutoff and on the finer mesh, in our DFT code, 4 runs (217 atoms): 155 to 240 s each on 16 vCPUs (AMD EPYC).", "relaxations in r²SCAN and then in HSE06, in our DFT code, 3 runs (65 atoms): 89 to 123 s each on 16 vCPUs (AMD EPYC).", "elastic bands in r²SCAN and then in HSE06, with their ends' relaxations, in our DFT code (65 atoms): 424 s on 16 vCPUs (AMD EPYC).", "HSE06 single point, in our DFT code (65 atoms): 81 s on 16 vCPUs (AMD EPYC).", "r²SCAN single points that test a closed shell against spin-polarised states, in our DFT code (217 atoms): 345 s on 16 vCPUs (AMD EPYC).", "r²SCAN and HSE06 single points that test a closed shell against spin-polarised states, in our DFT code, 2 runs (65 atoms): 541 to 576 s each on 16 vCPUs (AMD EPYC)."]}